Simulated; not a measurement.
{"material": "HfO2 with La on 6.25% of the cation sites and V on 6.25% of the cation sites, stress-free", "series": ["HfO2 with 2 La on cation sites and 2 X on cation sites, in a cell of 32 formula units, stress-free: the element X changes", "Fluorite oxides with 2 La on cation sites and 2 V on cation sites, in a cell of 32 formula units, stress-free: the host changes", "HfO2 with 2 X on cation sites and 2 V on cation sites, in a cell of 32 formula units, stress-free: the element X changes", "HfO2 with n La on cation sites and n V on cation sites, in a cell of 32 formula units, stress-free: the number n changes"], "method": "Plane-wave PAW DFT in our DFT code, with static nuclei, in a neutral periodic cell of 32 formula units, Hf28La2V2O64. Structures were searched with the learned potential PET-MAD, which also proposed the steps, and relaxed on r²SCAN+rVV10's forces at the k-point (¼, ¼, ¼). Values in r²SCAN, PBEsol and LDA are each relaxed again in that functional, on its own lattice, and HSE06's are single points on the r²SCAN+rVV10 structures. Energies, gaps and charges are taken on four k-points that include Γ, after a search for lower electronic states, which also tries spin in the main method, and in the others if the gap is narrow. A gap is between the last filled and the first empty level there, a defect's included. The smooth cutoff is centred at 570 eV, or 510 eV in HSE06. The cell's edges are free and its angles held, but for the monoclinic phase's own. The polar phase's long axis is a, its polar and spacer layers alternate along b, and its polar axis is c. Space groups are those of the pure oxides. Each phase was tested for a plateau by relaxing its atoms further, towards 0.001 eV/Å, and then its cell if they moved, and any fall of over 0.5 meV per formula unit was kept. The cations are in one fixed quasi-random arrangement. VASP 6.6.1 repeated the r²SCAN+rVV10 points at (¼, ¼, ¼) and 600 eV. Coordinations are Hoppe's effective ones, with their weighted bond lengths. The search for the tetragonal phase leans against forms in which Hf and Zr lose their eighth bond, and of two searches for a sevenfold phase, one that keeps it whole is preferred to one that half collapses. Two cells' levels are lined up by the mean electrostatic potential at their O atoms. There is no vibrational, surface or interface energy.", "known_errors": ["The checks against measurements give mean differences, for r²SCAN+rVV10 unless another method is named. Our marks were set beforehand. A value's is in brackets, and changes between compositions or stresses have to be within 50% of their size, with 80% going the right way.", "The polar phase's lattice constants, against measured ones of HfO2 with Ce, Y or Zr and of ZrO2: 0.6% off on 16 values (mark 1%). This met our marks.", "The HSE06 gap, against a film of Hf0.5Zr0.5O2: 6% too high on 1 value (mark 10%). This met our marks.", "The tetragonal phase's energy over the monoclinic's at 0 K, against the heats of that change in hot HfO2 and ZrO2: 28% too high on 2 values (mark 30%); the change is 98% off. This missed our marks.", "Whether the dopants with which one lab found a high remanent polarisation (Y, La, Sr, Ba, Nd, Sm and Er) favour polar over monoclinic HfO2, at 6.25%, more than those with a low one (Al, Ga, In, Mg, Co and Ni): 42 of 42 pairs go the right way. This met our marks. The order within either group wasn't tested.", "Which way HfO2's phases move with more Y, Sr, Ba, Mg or Ce, against experiment: 5 of 6 go the right way. This met our marks. The wrong one is Mg's.", "Other dopants weren't checked, nor the effects of vacancies or strain.", "VASP's r²SCAN+rVV10 differs by 6% on 23 energies (of 36 meV per formula unit on average).", "In undoped crystals, on 33 energies (of 47 meV per formula unit on average), the differences from the RPA are 6% for r²SCAN+rVV10, 33% for r²SCAN, 13% for PBEsol, 35% for LDA and 50% for HSE06.", "A doped cell's stress-free phases are searched twice, the second time harder. So a lower form may remain.", "Another quasi-random arrangement of the dopants changed 84 energies between phases by 24% on average, and 28 meV per formula unit at most."], "doubts": ["Some of these results are doubtful; see the notes after them."], "energy_over_the_polar_phase_meV_per_formula_unit": {"monoclinic (P2₁/c)": {"r²SCAN+rVV10": -25.0, "r²SCAN": -40.9, "PBEsol": -38.6, "LDA": -27.6, "HSE06": -51.0, "r²SCAN+rVV10 in VASP": -25.8, "methods_agree_on_the_sign": "yes"}, "antipolar orthorhombic (Pbca)": {"r²SCAN+rVV10": 0.7, "r²SCAN": 9.9, "PBEsol": 2.7, "LDA": -5.9, "HSE06": 21.4, "r²SCAN+rVV10 in VASP": -2.6, "methods_agree_on_the_sign": "no"}, "tetragonal (P4₂/nmc)": {"r²SCAN+rVV10": -20.8, "r²SCAN": -19.0, "PBEsol": -17.8, "LDA": -22.6, "HSE06": -26.4, "r²SCAN+rVV10 in VASP": -20.3, "methods_agree_on_the_sign": "yes"}, "non-polar orthorhombic (Pbcn)": {"r²SCAN+rVV10": 28.7, "r²SCAN": -5.6, "PBEsol": 30.4, "HSE06": -21.9, "r²SCAN+rVV10 in VASP": 36.1, "methods_agree_on_the_sign": "no among these, but there is no value in LDA"}}, "lowest_of_these": {"r²SCAN+rVV10": "monoclinic", "r²SCAN": "monoclinic", "PBEsol": "monoclinic", "LDA": "monoclinic", "HSE06": "monoclinic", "r²SCAN+rVV10 in VASP": "monoclinic"}, "r²SCAN+rVV10_over_the_polar_phase_in_two_other_quasi_random_arrangements_searched_once_meV_per_formula_unit": [{"antipolar": 3.3, "tetragonal": -17.0, "Pbcn": 13.1}, {"monoclinic": -19.0, "antipolar": -2.1, "Pbcn": 12.2}], "changes": {"from": "HfO2, stress-free", "the monoclinic (P2₁/c) phase's energy over the polar phase's, in meV per formula unit": {"r²SCAN+rVV10": 19.2, "r²SCAN": 20.8, "PBEsol": 22.2, "LDA": 22.0, "HSE06": 18.3, "methods_agree_on_the_sign": "yes"}, "the antipolar orthorhombic (Pbca) phase's energy over the polar phase's, in meV per formula unit": {"r²SCAN+rVV10": 20.5, "r²SCAN": 25.9, "PBEsol": 19.4, "LDA": 12.7, "HSE06": 34.8, "methods_agree_on_the_sign": "yes"}, "the tetragonal (P4₂/nmc) phase's energy over the polar phase's, in meV per formula unit": {"r²SCAN+rVV10": -102.1, "r²SCAN": -101.7, "PBEsol": -93.1, "LDA": -90.9, "HSE06": -103.6, "methods_agree_on_the_sign": "yes"}, "the non-polar orthorhombic (Pbcn) phase's energy over the polar phase's, in meV per formula unit": {"r²SCAN+rVV10": -37.2, "r²SCAN": -26.0, "PBEsol": -32.2, "HSE06": -17.8, "methods_agree_on_the_sign": "yes among these, but there is no value in LDA"}, "the polar phase's gap, in eV": {"r²SCAN+rVV10": -2.95, "r²SCAN": -2.89, "PBEsol": -2.6, "LDA": -2.64, "HSE06": -2.94, "methods_agree_on_the_sign": "yes"}, "the polar phase's last filled and first empty levels, in eV": {"HSE06": [0.07, -2.87]}}, "phases": {"polar orthorhombic (Pca2₁)": {"search": "PET-MAD relaxed 59 starts, of which 56 kept this phase, and r²SCAN+rVV10 refined 4.", "r²SCAN+rVV10": {"a_b_c_A": [5.29, 5.044, 5.085], "volume_per_cation_site_A3": 33.92, "by_element": {"La": {"coordination": 6.8, "bond_A": 2.374, "bader_charge_e": 2.15}, "Hf": {"coordination": 6.5, "bond_A": 2.125, "bader_charge_e": 2.73}, "V": {"coordination": 4.4, "bond_A": 1.819, "bader_charge_e": 2.35}, "O": {"coordination": 3.1, "bond_A": 2.099, "bader_charge_e": -1.33}}, "mean_anion_shifts_from_fluorite_A": {"tetragonal_along_a": 0.367, "polar_along_c": 0.242, "antipolar_along_c": 0.253}, "rms_shift_from_the_pure_phase_A": 0.18}, "r²SCAN": {"a_b_c_A": [5.314, 5.058, 5.099]}, "PBEsol": {"a_b_c_A": [5.285, 5.042, 5.082]}, "LDA": {"a_b_c_A": [5.229, 5.0, 5.038]}, "gap_eV": {"r²SCAN+rVV10": 2.03, "r²SCAN": 2.09, "PBEsol": 1.78, "LDA": 1.73, "HSE06": 3.2}}, "monoclinic (P2₁/c)": {"search": "PET-MAD relaxed 51 starts, of which 51 kept this phase, and r²SCAN+rVV10 refined 2.", "r²SCAN+rVV10": {"a_b_c_A": [5.358, 5.119, 5.165], "angles_deg": [90.0, 90.0, 98.3], "volume_per_cation_site_A3": 35.04, "by_element": {"La": {"coordination": 6.5, "bond_A": 2.354, "bader_charge_e": 2.14}, "Hf": {"coordination": 6.5, "bond_A": 2.119, "bader_charge_e": 2.72}, "V": {"coordination": 4.3, "bond_A": 1.816, "bader_charge_e": 2.36}, "O": {"coordination": 3.1, "bond_A": 2.093, "bader_charge_e": -1.33}}}, "r²SCAN": {"a_b_c_A": [5.385, 5.138, 5.167], "angles_deg": [90.0, 90.0, 98.3]}, "PBEsol": {"a_b_c_A": [5.345, 5.117, 5.172], "angles_deg": [90.0, 90.0, 98.7]}, "LDA": {"a_b_c_A": [5.28, 5.068, 5.141], "angles_deg": [90.0, 90.0, 98.7]}, "gap_eV": {"r²SCAN+rVV10": 2.19, "r²SCAN": 2.24, "PBEsol": 1.89, "LDA": 1.85, "HSE06": 3.34}, "last_filled_and_first_empty_levels'_shifts_from_the_polar_phase_eV": {"HSE06": [0.0, 0.15]}}, "antipolar orthorhombic (Pbca)": {"search": "PET-MAD relaxed 51 starts, of which 51 kept this phase, and r²SCAN+rVV10 refined 2.", "r²SCAN+rVV10": {"a_b_c_A": [5.231, 5.017, 5.074], "volume_per_cation_site_A3": 33.29, "by_element": {"La": {"coordination": 6.9, "bond_A": 2.372, "bader_charge_e": 2.15}, "Hf": {"coordination": 6.7, "bond_A": 2.133, "bader_charge_e": 2.73}, "V": {"coordination": 5.1, "bond_A": 1.908, "bader_charge_e": 2.34}, "O": {"coordination": 3.3, "bond_A": 2.114, "bader_charge_e": -1.33}}}, "r²SCAN": {"a_b_c_A": [5.249, 5.035, 5.093]}, "PBEsol": {"a_b_c_A": [5.23, 5.017, 5.072]}, "LDA": {"a_b_c_A": [5.18, 4.973, 5.024]}, "gap_eV": {"r²SCAN+rVV10": 1.78, "r²SCAN": 1.83, "PBEsol": 1.6, "LDA": 1.53, "HSE06": 2.88}, "last_filled_and_first_empty_levels'_shifts_from_the_polar_phase_eV": {"HSE06": [0.04, -0.28]}}, "tetragonal (P4₂/nmc)": {"search": "PET-MAD relaxed 51 starts, of which 51 kept this phase, and r²SCAN+rVV10 refined 4.", "r²SCAN+rVV10": {"a_b_c_A": [5.196, 5.112, 5.082], "volume_per_cation_site_A3": 33.75, "by_element": {"La": {"coordination": 7.7, "bond_A": 2.417, "bader_charge_e": 2.16}, "Hf": {"coordination": 6.5, "bond_A": 2.132, "bader_charge_e": 2.73}, "V": {"coordination": 4.0, "bond_A": 1.741, "bader_charge_e": 2.32}, "O": {"coordination": 3.0, "bond_A": 2.09, "bader_charge_e": -1.34}}, "rms_shift_from_the_pure_phase_A": 0.28, "share_of_Hf_and_Zr_with_eight_bonds_of_those_that_vacancies_allow": 0.57}, "r²SCAN": {"a_b_c_A": [5.244, 5.115, 5.093]}, "PBEsol": {"a_b_c_A": [5.187, 5.11, 5.08]}, "LDA": {"a_b_c_A": [5.125, 5.07, 5.04]}, "gap_eV": {"r²SCAN+rVV10": 2.6, "r²SCAN": 2.68, "PBEsol": 2.31, "LDA": 2.22, "HSE06": 3.77}, "last_filled_and_first_empty_levels'_shifts_from_the_polar_phase_eV": {"HSE06": [0.04, 0.61]}}, "non-polar orthorhombic (Pbcn)": {"search": "PET-MAD relaxed 51 starts, of which 51 kept this phase, and r²SCAN+rVV10 refined 3.", "r²SCAN+rVV10": {"a_b_c_A": [5.671, 4.952, 5.181], "volume_per_cation_site_A3": 36.37, "by_element": {"La": {"coordination": 6.2, "bond_A": 2.367, "bader_charge_e": 2.17}, "Hf": {"coordination": 5.7, "bond_A": 2.078, "bader_charge_e": 2.73}, "V": {"coordination": 4.5, "bond_A": 1.821, "bader_charge_e": 2.37}, "O": {"coordination": 2.7, "bond_A": 2.054, "bader_charge_e": -1.34}}}, "r²SCAN": {"a_b_c_A": [5.738, 4.942, 5.215]}, "PBEsol": {"a_b_c_A": [5.68, 4.949, 5.18]}, "gap_eV": {"r²SCAN+rVV10": 2.49, "r²SCAN": 2.49, "PBEsol": 2.24, "HSE06": 3.66}, "last_filled_and_first_empty_levels'_shifts_from_the_polar_phase_eV": {"HSE06": [-0.24, 0.22]}}}, "r²SCAN+rVV10_structure_of_the_polar_phase": {"cell_A": [[10.581, 0.0, 0.0], [0.0, 10.088, 0.0], [0.0, 0.0, 10.169]], "fractional_positions": {"La": "0.0090 0.0008 0.0048; 0.5071 0.5036 0.4994", "Hf": "0.0165 0.0066 0.5012; 0.9843 0.2456 0.2557; 0.9860 0.2442 0.7483; 0.0166 0.5088 0.0015; 0.0149 0.5067 0.5024; 0.9856 0.7384 0.2542; 0.9860 0.7392 0.7450; 0.2376 0.0114 0.2513; 0.2317 0.0145 0.7535; 0.2652 0.2453 0.9959; 0.2698 0.2298 0.4979; 0.2371 0.5093 0.7530; 0.2681 0.7373 0.0059; 0.2620 0.7409 0.4940; 0.5185 0.0152 0.0039; 0.5163 0.0000 0.4952; 0.5023 0.2439 0.2517; 0.4844 0.2391 0.7538; 0.5187 0.5184 0.9877; 0.4899 0.7458 0.2445; 0.7399 0.0073 0.2496; 0.7404 0.0026 0.7550; 0.7675 0.2503 0.0009; 0.7680 0.2373 0.5038; 0.7349 0.5110 0.2437; 0.7366 0.5084 0.7472; 0.7648 0.7381 0.9889; 0.7664 0.7373 0.4946", "V": "0.2177 0.4975 0.2624; 0.4564 0.7656 0.7531", "O": "0.1447 0.1597 0.1359; 0.1184 0.1435 0.3784; 0.1349 0.1441 0.6250; 0.1298 0.1580 0.8698; 0.0649 0.4203 0.1924; 0.1859 0.4088 0.4149; 0.0742 0.4080 0.6762; 0.1840 0.4142 0.9301; 0.1509 0.6329 0.1369; 0.1080 0.6438 0.3835; 0.1435 0.6412 0.6272; 0.1121 0.6457 0.8802; 0.0847 0.8975 0.1979; 0.1870 0.9109 0.4353; 0.0711 0.9077 0.6777; 0.1960 0.9005 0.9178; 0.3906 0.1336 0.1275; 0.3706 0.0853 0.3788; 0.3858 0.1046 0.6267; 0.3676 0.1041 0.8801; 0.3053 0.3882 0.1792; 0.4208 0.3178 0.4114; 0.3261 0.3526 0.6617; 0.4272 0.3479 0.9213; 0.4079 0.6315 0.1073; 0.3383 0.6107 0.3477; 0.3875 0.6322 0.6407; 0.3631 0.6129 0.8728; 0.3319 0.8616 0.1621; 0.4337 0.8281 0.4289; 0.3210 0.8485 0.6798; 0.4364 0.8428 0.9077; 0.6404 0.1429 0.1237; 0.6164 0.1353 0.3747; 0.6373 0.1219 0.6255; 0.6112 0.1459 0.8777; 0.5648 0.4108 0.1694; 0.6875 0.3870 0.4035; 0.5835 0.3896 0.6889; 0.6855 0.4146 0.9307; 0.6435 0.6422 0.1144; 0.6250 0.6518 0.3589; 0.6585 0.6281 0.6134; 0.6121 0.6501 0.8598; 0.5735 0.9114 0.1753; 0.6805 0.9056 0.4262; 0.5599 0.8776 0.6823; 0.6788 0.9130 0.9302; 0.8774 0.1213 0.1385; 0.8674 0.1053 0.3801; 0.8905 0.1046 0.6275; 0.8544 0.1209 0.8678; 0.8278 0.3543 0.1694; 0.9376 0.3372 0.4327; 0.8259 0.3437 0.6712; 0.9398 0.3402 0.9292; 0.8914 0.6159 0.1194; 0.8663 0.6000 0.3719; 0.8953 0.6085 0.6212; 0.8681 0.5968 0.8720; 0.8292 0.8513 0.1640; 0.9325 0.8420 0.4238; 0.8171 0.8438 0.6670; 0.9142 0.8344 0.9012"}}, "notes_on_the_results": {"doubts": ["The cell that is listed as tetragonal is so only on average. It has distorted with the cell's own period, and only 57% of the Hf and Zr that could have eight bonds keep them. An undistorted tetragonal phase would lie higher.", "In LDA, the Pbcn phase relaxed to a structure nearer to the polar phase. It ended 0.17 Å rms from the pure polar phase, with 0 atoms over 0.7 Å from its sites, and 11% of the way to the tetragonal phase."]}, "run_times": ["one phase's search with PET-MAD, and its r²SCAN+rVV10 relaxations in our DFT code, 20 runs (96 atoms): 163 to 680 s each on 8 vCPUs (AMD EPYC, AMD EPYC 9755, Intel Xeon).", "tighter r²SCAN+rVV10 relaxations of the phases in our DFT code, 13 runs (96 atoms): 67 to 121 s each on 8 vCPUs (AMD EPYC 9755).", "r²SCAN+rVV10 single points in our DFT code, with a search for lower electronic states and Bader charges (96 atoms): 2,564 s on 8 vCPUs (AMD EPYC 9755).", "the phases, bands and saddle relaxed again in r²SCAN, in our DFT code, with steps from PET-MAD (96 atoms): 2,698 s on 8 vCPUs (AMD EPYC 9755).", "tighter r²SCAN relaxations of the phases in our DFT code (96 atoms): 334 s on 8 vCPUs (AMD EPYC 9755).", "r²SCAN single points in our DFT code, with a search for lower electronic states (96 atoms): 1,059 s on 8 vCPUs (AMD EPYC 9755).", "the phases, bands and saddle relaxed again in PBEsol, in our DFT code, with steps from PET-MAD (96 atoms): 1,872 s on 8 vCPUs (AMD EPYC 9755).", "tighter PBEsol relaxations of the phases in our DFT code (96 atoms): 436 s on 8 vCPUs (AMD EPYC 9755).", "PBEsol single points in our DFT code, with a search for lower electronic states (96 atoms): 253 s on 8 vCPUs (AMD EPYC 9755).", "the phases, bands and saddle relaxed again in LDA, in our DFT code, with steps from PET-MAD (96 atoms): 3,691 s on 8 vCPUs (AMD EPYC 9755).", "tighter LDA relaxations of the phases in our DFT code (96 atoms): 254 s on 8 vCPUs (AMD EPYC 9755).", "LDA single points in our DFT code, with a search for lower electronic states (96 atoms): 232 s on 8 vCPUs (AMD EPYC 9755).", "HSE06 single points in our DFT code, with a search for lower electronic states, 3 runs (96 atoms): 48 to 109 s each on one H100.", "r²SCAN+rVV10 single points in our DFT code, with a search for lower electronic states, 3 runs (96 atoms): 250 to 322 s each on 8 vCPUs (AMD EPYC 9755)."]}